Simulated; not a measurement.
{"series": "Crystals in I4/mmm with 1 Ba, 2 P and 2 X in the primitive cell: Hall coefficients", "what_changes": "the element X, and at times its site or the structure's type", "about": "These values are gathered from the members' own records, and the series may have further members that aren't given here. A pair of members is compared in the methods that have both. The methods disagree on it if two put it in opposite orders, each by more than any stated margin, and it's otherwise too close to tell if one is within that margin. Signs are counted likewise. A percentage is null where the mean size is within the margin. Agreement between methods doesn't show that they're right.", "quantities": [{"quantity": "the mean weak-field Hall coefficient at 295 K, for equal mean free paths, in 1e-10 m³/C", "methods_and_checks": ["Plane-wave PAW DFT, on perfect crystals at zero pressure, some of which may really be disordered, or stable only at another pressure or temperature. The main method is r²SCAN. Every method takes the main one's 0 K lattice. The transport is semiclassical, and the scattering isn't calculated: all states are assumed to have equal paths. The mean is a third of the Hall tensor's trace, and is negative for electrons. Our Hall coefficients missed their lab check, which was fixed beforehand for equal paths. In 15 nonmagnetic compounds at room temperature, two of them silicides and none an aluminide, the main method's differed from the measured ones by a median 59%, with one sign wrong, and 5 of 14 elements' signs were wrong too. For equal times the compounds' differed by 57%, with no sign wrong. With the phonons' own scattering they differed by 39%, with no sign wrong, in the 14 that gave a value. Most of the measurements are of films or were read off figures, and three doubtful ones were left out. Other studies of three of our worst misses, which we looked for only afterwards, differ from those used by up to tenfold and lie nearer to ours, so these figures may overstate our errors up to twofold."], "members": [{"member": "BaNi2P2 (I4/mmm)", "note": "In HSE06 the program warned of a possible lower state, with a gap or unpaired spins, though true metals can get that warning too. None was searched for. For a field along at least one axis, the Hall coefficient's sign depends on the scattering. In r²SCAN its bands' parts of the mean Hall coefficient for equal paths nearly cancel, so unequal scattering could change even its sign. In r²SCAN its ρλ differs 3.1-fold between directions, so a polycrystal's Hall coefficient can lie far from this mean.", "r²SCAN": -0.58, "PBEsol": -0.503, "LAK": -0.627, "HSE06": -0.713, "r²SCAN with spin–orbit coupling": -0.65}, {"member": "BaRu2P2 (I4/mmm)", "r²SCAN": 2.22, "PBEsol": 2.11, "LAK": 2.2, "HSE06": 2.1, "r²SCAN with spin–orbit coupling": 2.17}, {"member": "BaRh2P2 (I4/mmm)", "note": "In HSE06 the program warned of a possible lower state, with a gap or unpaired spins, though true metals can get that warning too. None was searched for. For a field along at least one axis, the Hall coefficient's sign depends on the scattering.", "r²SCAN": -1.21, "PBEsol": -1.06, "LAK": -1.47, "HSE06": -0.606, "r²SCAN with spin–orbit coupling": -1.11}, {"member": "BaOs2P2 (I4/mmm)", "note": "In r²SCAN its ρλ differs 2.6-fold between directions, so a polycrystal's Hall coefficient can lie far from this mean.", "r²SCAN": 2.09, "PBEsol": 2.47, "LAK": 2.0, "HSE06": 2.8, "r²SCAN with spin–orbit coupling": 1.65}, {"member": "BaIr2P2 (I4/mmm)", "note": "In HSE06 the program warned of a possible lower state, with a gap or unpaired spins, though true metals can get that warning too. None was searched for. For a field along at least one axis, the Hall coefficient's sign depends on the scattering.", "r²SCAN": -0.441, "PBEsol": -0.497, "LAK": -0.767, "HSE06": -0.089, "r²SCAN with spin–orbit coupling": 0.03}], "agreement": {"margin": 0.05, "all methods": {"on_each_member's_sign": {"agree": 4, "disagree": 0, "too_close_to_tell": 1}, "on_each_pair's_order": {"agree": 7, "disagree": 3}}, "PBEsol against r²SCAN": {"on_each_member's_sign": {"agree": 5, "disagree": 0}, "on_each_pair's_order": {"agree": 8, "disagree": 1, "too_close_to_tell": 1}, "mean_difference": 0.0882, "mean_absolute_difference_as_percent_of_the_mean_size": 11.8, "mean_absolute_difference_in_changes_between_members_as_percent_of_their_mean_size": 12.4}, "LAK against r²SCAN": {"on_each_member's_sign": {"agree": 5, "disagree": 0}, "on_each_pair's_order": {"agree": 9, "disagree": 1}, "mean_difference": -0.149, "mean_absolute_difference_as_percent_of_the_mean_size": 11.4, "mean_absolute_difference_in_changes_between_members_as_percent_of_their_mean_size": 8.7}, "HSE06 against r²SCAN": {"on_each_member's_sign": {"agree": 5, "disagree": 0}, "on_each_pair's_order": {"agree": 8, "disagree": 2}, "mean_difference": 0.283, "mean_absolute_difference_as_percent_of_the_mean_size": 29.3, "mean_absolute_difference_in_changes_between_members_as_percent_of_their_mean_size": 25.3}, "r²SCAN with spin–orbit coupling against r²SCAN": {"on_each_member's_sign": {"agree": 4, "disagree": 0, "too_close_to_tell": 1}, "on_each_pair's_order": {"agree": 10, "disagree": 0}, "mean_difference": 0.0022, "mean_absolute_difference_as_percent_of_the_mean_size": 17.3, "mean_absolute_difference_in_changes_between_members_as_percent_of_their_mean_size": 20.9}}}, {"quantity": "the mean weak-field Hall coefficient at 295 K, for equal relaxation times, in 1e-10 m³/C", "methods_and_checks": ["Plane-wave PAW DFT, on perfect crystals at zero pressure, some of which may really be disordered, or stable only at another pressure or temperature. The main method is r²SCAN. Every method takes the main one's 0 K lattice. The transport is semiclassical, and the scattering isn't calculated: all states are assumed to have equal times. The mean is a third of the Hall tensor's trace, and is negative for electrons. Our Hall coefficients missed their lab check, which was fixed beforehand for equal paths. In 15 nonmagnetic compounds at room temperature, two of them silicides and none an aluminide, the main method's differed from the measured ones by a median 59%, with one sign wrong, and 5 of 14 elements' signs were wrong too. For equal times the compounds' differed by 57%, with no sign wrong. With the phonons' own scattering they differed by 39%, with no sign wrong, in the 14 that gave a value. Most of the measurements are of films or were read off figures, and three doubtful ones were left out. Other studies of three of our worst misses, which we looked for only afterwards, differ from those used by up to tenfold and lie nearer to ours, so these figures may overstate our errors up to twofold."], "members": [{"member": "BaNi2P2 (I4/mmm)", "note": "In HSE06 the program warned of a possible lower state, with a gap or unpaired spins, though true metals can get that warning too. None was searched for. For a field along at least one axis, the Hall coefficient's sign depends on the scattering. In r²SCAN its bands' parts of the mean Hall coefficient for equal paths nearly cancel, so unequal scattering could change even its sign. In r²SCAN its ρλ differs 3.1-fold between directions, so a polycrystal's Hall coefficient can lie far from this mean.", "r²SCAN": -0.6, "PBEsol": -0.596, "LAK": -0.601, "HSE06": -0.578, "r²SCAN with spin–orbit coupling": -0.613}, {"member": "BaRu2P2 (I4/mmm)", "r²SCAN": 0.838, "PBEsol": 0.895, "LAK": 0.65, "HSE06": -0.088, "r²SCAN with spin–orbit coupling": 0.928}, {"member": "BaRh2P2 (I4/mmm)", "note": "In HSE06 the program warned of a possible lower state, with a gap or unpaired spins, though true metals can get that warning too. None was searched for. For a field along at least one axis, the Hall coefficient's sign depends on the scattering.", "r²SCAN": -0.057, "PBEsol": -0.014, "LAK": -0.189, "HSE06": -0.011, "r²SCAN with spin–orbit coupling": -0.16}, {"member": "BaOs2P2 (I4/mmm)", "note": "In r²SCAN its ρλ differs 2.6-fold between directions, so a polycrystal's Hall coefficient can lie far from this mean.", "r²SCAN": -0.009, "PBEsol": 0.252, "LAK": -0.566, "HSE06": -0.695, "r²SCAN with spin–orbit coupling": -0.15}, {"member": "BaIr2P2 (I4/mmm)", "note": "In HSE06 the program warned of a possible lower state, with a gap or unpaired spins, though true metals can get that warning too. None was searched for. For a field along at least one axis, the Hall coefficient's sign depends on the scattering.", "r²SCAN": 0.01, "PBEsol": -0.056, "LAK": -0.149, "HSE06": 0.013, "r²SCAN with spin–orbit coupling": -0.197}], "agreement": {"margin": 0.05, "all methods": {"on_each_member's_sign": {"agree": 1, "disagree": 2, "too_close_to_tell": 2}, "on_each_pair's_order": {"agree": 4, "disagree": 5, "too_close_to_tell": 1}}, "PBEsol against r²SCAN": {"on_each_member's_sign": {"agree": 2, "disagree": 0, "too_close_to_tell": 3}, "on_each_pair's_order": {"agree": 7, "disagree": 0, "too_close_to_tell": 3}, "mean_difference": 0.0598, "mean_absolute_difference_as_percent_of_the_mean_size": 28.5, "mean_absolute_difference_in_changes_between_members_as_percent_of_their_mean_size": 24.0}, "LAK against r²SCAN": {"on_each_member's_sign": {"agree": 3, "disagree": 0, "too_close_to_tell": 2}, "on_each_pair's_order": {"agree": 6, "disagree": 0, "too_close_to_tell": 4}, "mean_difference": -0.207, "mean_absolute_difference_as_percent_of_the_mean_size": 68.5, "mean_absolute_difference_in_changes_between_members_as_percent_of_their_mean_size": 39.7}, "HSE06 against r²SCAN": {"on_each_member's_sign": {"agree": 1, "disagree": 1, "too_close_to_tell": 3}, "on_each_pair's_order": {"agree": 4, "disagree": 3, "too_close_to_tell": 3}, "mean_difference": -0.308, "mean_absolute_difference_as_percent_of_the_mean_size": 111.2, "mean_absolute_difference_in_changes_between_members_as_percent_of_their_mean_size": 90.1}, "r²SCAN with spin–orbit coupling against r²SCAN": {"on_each_member's_sign": {"agree": 3, "disagree": 0, "too_close_to_tell": 2}, "on_each_pair's_order": {"agree": 7, "disagree": 0, "too_close_to_tell": 3}, "mean_difference": -0.0748, "mean_absolute_difference_as_percent_of_the_mean_size": 36.6, "mean_absolute_difference_in_changes_between_members_as_percent_of_their_mean_size": 24.5}}}, {"quantity": "the transverse magnetoresistance at 295 K, in 10 T and for a path of 10 nm, in %", "methods_and_checks": ["Plane-wave PAW DFT, on perfect crystals at zero pressure, some of which may really be disordered, or stable only at another pressure or temperature. The main method is r²SCAN. Every method takes the main one's 0 K lattice. The transport is semiclassical, and the scattering isn't calculated: all states are assumed to have equal paths. It's a mean over three axes at right angles, and has no lab check."], "members": [{"member": "BaNi2P2 (I4/mmm)", "note": "In HSE06 the program warned of a possible lower state, with a gap or unpaired spins, though true metals can get that warning too. None was searched for.", "r²SCAN": 0.96, "PBEsol": 0.93, "LAK": 0.96, "HSE06": 0.95, "r²SCAN with spin–orbit coupling": 0.74}, {"member": "BaRu2P2 (I4/mmm)", "r²SCAN": 0.39, "PBEsol": 0.38, "LAK": 0.4, "HSE06": 0.39, "r²SCAN with spin–orbit coupling": 0.36}, {"member": "BaRh2P2 (I4/mmm)", "note": "In HSE06 the program warned of a possible lower state, with a gap or unpaired spins, though true metals can get that warning too. None was searched for.", "r²SCAN": 0.93, "PBEsol": 0.92, "LAK": 0.97, "HSE06": 0.73, "r²SCAN with spin–orbit coupling": 0.76}, {"member": "BaOs2P2 (I4/mmm)", "r²SCAN": 0.5, "PBEsol": 0.53, "LAK": 0.59, "HSE06": 0.5, "r²SCAN with spin–orbit coupling": 0.43}, {"member": "BaIr2P2 (I4/mmm)", "note": "In HSE06 the program warned of a possible lower state, with a gap or unpaired spins, though true metals can get that warning too. None was searched for.", "r²SCAN": 0.65, "PBEsol": 0.77, "LAK": 0.7, "HSE06": 0.55, "r²SCAN with spin–orbit coupling": 0.5}], "agreement": {"margin": 0.01, "all methods": {"on_each_member's_sign": {"agree": 5, "disagree": 0}, "on_each_pair's_order": {"agree": 9, "disagree": 1}}, "PBEsol against r²SCAN": {"on_each_member's_sign": {"agree": 5, "disagree": 0}, "on_each_pair's_order": {"agree": 9, "disagree": 0, "too_close_to_tell": 1}, "mean_difference": 0.02, "mean_absolute_difference_as_percent_of_the_mean_size": 5.8, "mean_absolute_difference_in_changes_between_members_as_percent_of_their_mean_size": 21.7}, "LAK against r²SCAN": {"on_each_member's_sign": {"agree": 5, "disagree": 0}, "on_each_pair's_order": {"agree": 9, "disagree": 0, "too_close_to_tell": 1}, "mean_difference": 0.038, "mean_absolute_difference_as_percent_of_the_mean_size": 5.5, "mean_absolute_difference_in_changes_between_members_as_percent_of_their_mean_size": 14.0}, "HSE06 against r²SCAN": {"on_each_member's_sign": {"agree": 5, "disagree": 0}, "on_each_pair's_order": {"agree": 10, "disagree": 0}, "mean_difference": -0.062, "mean_absolute_difference_as_percent_of_the_mean_size": 9.0, "mean_absolute_difference_in_changes_between_members_as_percent_of_their_mean_size": 31.8}, "r²SCAN with spin–orbit coupling against r²SCAN": {"on_each_member's_sign": {"agree": 5, "disagree": 0}, "on_each_pair's_order": {"agree": 9, "disagree": 1}, "mean_difference": -0.128, "mean_absolute_difference_as_percent_of_the_mean_size": 18.7, "mean_absolute_difference_in_changes_between_members_as_percent_of_their_mean_size": 30.6}}}]}